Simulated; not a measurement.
{"formula": "AcScMgGe2", "space_group": "I-4m2", "property": "relaxed structure and formation energy", "method": {"name": "r²SCAN", "program": "dft", "known_error": "On alloys and other crystals with few anions or none in our tests, it missed measured formation enthalpies by 0.05 eV per atom and volumes by 1.5% on average."}, "notes": ["A learned potential took the relaxation's first steps, and DFT finished it. No distortion of lower symmetry was looked for, except any that an order of spins or orbitals brings, so the crystal may be unstable against one.", "The values with spin–orbit coupling rest on a further run, with no atom moved. All the others leave it out.", "The hull is built from a list of measured and predicted phases of these elements, in the same method. Most of those were relaxed by a learned potential and then loosely by DFT, which in a few left the potential's cell as it was.", "In our tests the cohesive energies of 22 transition metals missed by 0.4 eV per atom on average, and a compound carries its elements' errors in proportion.", "The states at the Fermi level are averaged over about 0.1 eV.", "Our list of phases has no other structure of this formula, so none was compared.", "Actinium has no stable isotope, so this crystal is radioactive."], "values": {"formation_energy_eV_per_atom": -0.774, "energy_above_hull_meV_per_atom": 13, "cohesive_energy_eV_per_atom": 4.18, "band_gap_eV": 0.0, "states_at_fermi_level_per_eV_per_atom": 0.23, "unenhanced_sommerfeld_coefficient_mJ_per_K2_per_mol_of_atoms": 0.55, "density_g_per_cm3": 6.08, "volume_Å3_per_atom": 24.12, "magnetic_order": "none", "formation_energy_with_spin_orbit_eV_per_atom": -0.773, "band_gap_with_spin_orbit_eV": 0.0, "states_at_fermi_level_with_spin_orbit_per_eV_per_atom": 0.23, "dimensions_of_bonding": 3, "is_polar": false, "nearest_neighbours_Å": {"Mg–Ge": 2.76, "Sc–Ge": 2.76, "Ac–Ge": 3.45}, "neighbours": {"Ac": "8 Ge at 3.45 Å, 4 Sc at 3.77 Å and 4 Mg at 3.77 Å", "Sc": "4 Ge at 2.76 Å, 4 Mg at 3.15 Å and 4 Ac at 3.77 Å", "Mg": "4 Ge at 2.76 Å, 4 Sc at 3.15 Å and 4 Ac at 3.77 Å", "Ge": "2 Sc at 2.76 Å, 2 Mg at 2.76 Å, 1 Ge at 2.82 Å and 4 Ac at 3.45 Å"}, "lowest_mixture_of_other_formulas": [{"formula": "Ac4Mg5Ge6", "space_group": "Cmc2_1", "share_of_atoms": 0.6, "formation_energy_eV_per_atom": -0.703, "structure_is_by_analogy": true}, {"formula": "Sc5Ge3", "space_group": "P6_3/mcm", "share_of_atoms": 0.213, "formation_energy_eV_per_atom": -0.919, "structure_is_from": "the Materials Project"}, {"formula": "Sc4Ge3", "space_group": "I-43d", "share_of_atoms": 0.117, "formation_energy_eV_per_atom": -0.928, "structure_is_from": "OQMD"}, {"formula": "Ac4Ge3", "space_group": "I-43d", "share_of_atoms": 0.07, "formation_energy_eV_per_atom": -0.871, "structure_is_by_analogy": true}], "energy_above_that_mixture_meV_per_atom": 13}, "structure": {"cell": {"a": 4.457, "c": 12.143}, "sites": [["Ac", "2a", 0, 0, 0], ["Sc", "2c", 0, 0.5, 0.25], ["Mg", "2d", 0, 0.5, 0.75], ["Ge", "4e", 0, 0, 0.3839]], "relaxed_in": "r²SCAN", "before_relaxation": {"source": "a calculated one from the Alexandria database", "space_group": "I-4m2", "cell": {"a": 4.465, "c": 12.13}, "sites": [["Ac", "2a", 0, 0, 0], ["Sc", "2c", 0, 0.5, 0.25], ["Mg", "2d", 0, 0.5, 0.75], ["Ge", "4e", 0, 0, 0.3862]]}}, "notes_on_the_results": {"notes": ["The formation energy is relative to fcc Ac, hcp Sc (ferromagnetic in r²SCAN, unlike the real metal; the moments lower that metal by about 40 meV per Sc atom), hcp Mg and diamond Ge.", "No lower state came from starting with parallel or opposed spins.", "Its electrons could fill whole bands, but these overlap the next by at least 1.01 eV."]}, "run_times": {"relaxation_and_ground_state": ["The learned potential PET-MAD, first guess at the structure, which DFT may not use (5 atoms): 13 s on 4 vCPUs (AMD EPYC).", "r²SCAN single point, 9 runs: from 11 s (5 atoms, 75 k-points, spin-polarised) to 97 s (10 atoms, 128 k-points, spin-polarised, light settings) on 4 vCPUs (Intel Xeon), summing to 6.6 min.", "r²SCAN single point (10 atoms, 144 k-points, spin-polarised, light settings): 33 s on 16 vCPUs (Intel Xeon).", "r²SCAN relaxation (5 atoms, 288 k-points, 5 steps): 70 s on 4 vCPUs (Intel Xeon).", "r²SCAN single point with band energies (5 atoms, 400 k-points, bands at 172 k-points): 41 s on 4 vCPUs (Intel Xeon).", "r²SCAN single point with density of states (5 atoms, 147 k-points, 1,176-point k-mesh for the density of states): 23 s on 4 vCPUs (Intel Xeon).", "r²SCAN+SOC single point with density of states (5 atoms, 147 k-points, 1,176-point k-mesh for the density of states): 49 s on 16 vCPUs (Intel Xeon).", "Together these used 58 vCPU-minutes."]}}